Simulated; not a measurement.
{"material": "amorphous Ge₀.₇Sm₀.₃O₁.₈₅ on GaN", "family": "amorphous insulators on GaN and silicon carbide", "design": {"channel": "GaN", "host": "Ge", "guest": "Sm", "share": 0.3, "nitrogen": 0}, "what": "one periodic stack of amorphous Ge₀.₇Sm₀.₃O₁.₈₅ and GaN(0001), with two interfaces", "formula": "Ga120Sm12Ge28H18N120O83", "method": "Quenched from the melt with the learned potential PET-MAD, and partly relaxed in r²SCAN (our DFT code) with the channel's inner planes held. The barriers use this stack's line-up, HSE06 edges for the channel, and dielectric-dependent PBE0 edges for the vibrating glass. The channel is two mirrored halves, whose backs are capped with hydrogen and face each other across a gap.", "check_against_measurements": {"summary": "Barriers for holes were compared with 18 photoemission values from three groups, mostly of simple oxides on GaN. A change of insulator within one group's values was 0.63 eV off, against 1.03 eV for predicting no change, but among the metal oxides alone it was hardly better than predicting no change. Barriers for electrons failed the same check (1.6 eV off, no better than no change), and oxynitrides, the interface's own dipole and the other properties are unchecked.", "properties": {"barrier for holes": {"bar": "missed, with an error in a change of 0.63 eV, where 0.5 was allowed and predicting no change gives 1.03", "least_change_taken_as_resolved": "0.65 eV"}}, "failed": {"barrier for electrons": "an error in a change of 1.63 eV, against a bar of 0.50 and 1.60 for predicting no change"}}, "known_limit": "Against 12 measured cases on GaN and SiC, ten of this method's conduction edges were within about 0.8 eV, as often high as low. MgO's was about 3 eV too low, and that of an oxide of Al and Ti 1.5 eV too high. So a change in the barrier for electrons between insulators was no better than predicting none. Where our DFT code holds a lanthanide's 4f shell in the core, it uses pslibrary's PAW files with an added f projector. That projector was set by agreement with VASP, so a repeat in VASP isn't wholly independent.", "caveats": ["The learned potential treated Sm as Y. DFT has Sm with its 4f shell in the core, so the edges leave out any 4f levels.", "By our own rule, a cell is partly crystallised if its cations' strongest Bragg peak is over half a perfect crystal's. Glassy ones have 0.15 to 0.4 of it, and some lie between.", "The hybrid's gaps of these glasses can miss those of real films by about 2 eV either way. Silica's is 9.9 eV against a measured 8.9 (Afanas'ev and Stesmans, 2000), and MgO's barriers on GaN are 2.3 eV for holes and 0.1 for electrons, against a measured 1.2 and 2.8 (Supardan and colleagues, 2019)."], "quench_ps": 14.1, "partly_crystallised": false, "strongest_bragg_peak_of_the_cations": 0.24, "barriers_ev": {"electrons": 1.254, "holes": 1.482}, "r2scan_gap_at_one_k_point_ev": 2.425, "largest_force_left_ev_angstrom": 0.077, "structure_from_learned_potential": {"lattice_angstrom": [[9.567, 5.524, 0.0], [-9.567, 5.524, 0.0], [0.0, 0.0, 46.705]], "sites_fractional": [["Ga", 0.9928, 0.4932, 0.6019], ["Ga", 0.1578, 0.8266, 0.5994], ["Ga", 0.0051, 0.0061, 0.6036], ["Ga", 0.1609, 0.3349, 0.5999], ["Ga", 0.328, 0.6625, 0.5999], ["Ga", 0.3353, 0.1615, 0.6], ["Ga", 0.4882, 0.49, 0.6016], ["Ga", 0.6619, 0.8256, 0.6], ["Ga", 0.5, 0.9938, 0.5978], ["Ga", 0.6653, 0.3315, 0.6021], ["Ga", 0.8251, 0.6637, 0.6006], ["Ga", 0.8321, 0.161, 0.6015], ["N", 0.1582, 0.6597, 0.5874], ["N", 0.3305, 0.9934, 0.5865], ["N", 0.1706, 0.1697, 0.5877], ["N", 0.3278, 0.4973, 0.5863], ["N", 0.4972, 0.8282, 0.5855], ["N", 0.4992, 0.3284, 0.5872], ["N", 0.6561, 0.657, 0.5867], ["N", 0.8325, 0.9943, 0.588], ["N", 0.6658, 0.1642, 0.5878], ["N", 0.8308, 0.4985, 0.5876], ["N", 0.9946, 0.8335, 0.5875], ["N", 0.9936, 0.33, 0.5864], ["Ga", 0.1652, 0.6652, 0.5454], ["Ga", 0.3328, 0.9993, 0.5447], ["Ga", 0.1669, 0.1668, 0.5456], ["Ga", 0.3332, 0.4996, 0.545], ["Ga", 0.4999, 0.8322, 0.5444], ["Ga", 0.5005, 0.3332, 0.5455], ["Ga", 0.6651, 0.6651, 0.5453], ["Ga", 0.8337, 0.9993, 0.5459], ["Ga", 0.6675, 0.1674, 0.5455], ["Ga", 0.8333, 0.5, 0.5457], ["Ga", 0.9987, 0.8338, 0.5456], ["Ga", 0.9992, 0.3333, 0.5451], ["N", 0.0, 0.5, 0.5314], ["N", 0.1667, 0.8333, 0.5314], ["N", 0.0, 0.0, 0.5314], ["N", 0.1667, 0.3333, 0.5314], ["N", 0.3333, 0.6667, 0.5314], ["N", 0.3333, 0.1667, 0.5314], ["N", 0.5, 0.5, 0.5314], ["N", 0.6667, 0.8333, 0.5314], ["N", 0.5, 0.0, 0.5314], ["N", 0.6667, 0.3333, 0.5314], ["N", 0.8333, 0.6667, 0.5314], ["N", 0.8333, 0.1667, 0.5314], ["Ga", 0.0, 0.5, 0.4895], ["Ga", 0.1667, 0.8333, 0.4895], ["Ga", 0.0, 0.0, 0.4895], ["Ga", 0.1667, 0.3333, 0.4895], ["Ga", 0.3333, 0.6667, 0.4895], ["Ga", 0.3333, 0.1667, 0.4895], ["Ga", 0.5, 0.5, 0.4895], ["Ga", 0.6667, 0.8333, 0.4895], ["Ga", 0.5, 0.0, 0.4895], ["Ga", 0.6667, 0.3333, 0.4895], ["Ga", 0.8333, 0.6667, 0.4895], ["Ga", 0.8333, 0.1667, 0.4895], ["N", 0.1667, 0.6667, 0.4758], ["N", 0.3333, 1.0, 0.4758], ["N", 0.1667, 0.1667, 0.4758], ["N", 0.3333, 0.5, 0.4758], ["N", 0.5, 0.8333, 0.4758], ["N", 0.5, 0.3333, 0.4758], ["N", 0.6667, 0.6667, 0.4758], ["N", 0.8333, 1.0, 0.4758], ["N", 0.6667, 0.1667, 0.4758], ["N", 0.8333, 0.5, 0.4758], ["N", 0.0, 0.8333, 0.4758], ["N", 1.0, 0.3333, 0.4758], ["Ga", 0.1667, 0.6667, 0.4339], ["Ga", 0.3333, 1.0, 0.4339], ["Ga", 0.1667, 0.1667, 0.4339], ["Ga", 0.3333, 0.5, 0.4339], ["Ga", 0.5, 0.8333, 0.4339], ["Ga", 0.5, 0.3333, 0.4339], ["Ga", 0.6667, 0.6667, 0.4339], ["Ga", 0.8333, 1.0, 0.4339], ["Ga", 0.6667, 0.1667, 0.4339], ["Ga", 0.8333, 0.5, 0.4339], ["Ga", 0.0, 0.8333, 0.4339], ["Ga", 1.0, 0.3333, 0.4339], ["N", 0.0, 0.5, 0.4202], ["N", 0.1667, 0.8333, 0.4202], ["N", 0.0, 0.0, 0.4202], ["N", 0.1667, 0.3333, 0.4202], ["N", 0.3333, 0.6667, 0.4202], ["N", 0.3333, 0.1667, 0.4202], ["N", 0.5, 0.5, 0.4202], ["N", 0.6667, 0.8333, 0.4202], ["N", 0.5, 0.0, 0.4202], ["N", 0.6667, 0.3333, 0.4202], ["N", 0.8333, 0.6667, 0.4202], ["N", 0.8333, 0.1667, 0.4202], ["Ga", 0.0, 0.5, 0.3783], ["Ga", 0.1667, 0.8333, 0.3783], ["Ga", 0.0, 0.0, 0.3783], ["Ga", 0.1667, 0.3333, 0.3783], ["Ga", 0.3333, 0.6667, 0.3783], ["Ga", 0.3333, 0.1667, 0.3783], ["Ga", 0.5, 0.5, 0.3783], ["Ga", 0.6667, 0.8333, 0.3783], ["Ga", 0.5, 0.0, 0.3783], ["Ga", 0.6667, 0.3333, 0.3783], ["Ga", 0.8333, 0.6667, 0.3783], ["Ga", 0.8333, 0.1667, 0.3783], ["N", 0.1667, 0.6667, 0.3646], ["N", 0.3333, 1.0, 0.3646], ["N", 0.1667, 0.1667, 0.3646], ["N", 0.3333, 0.5, 0.3646], ["N", 0.5, 0.8333, 0.3646], ["N", 0.5, 0.3333, 0.3646], ["N", 0.6667, 0.6667, 0.3646], ["N", 0.8333, 1.0, 0.3646], ["N", 0.6667, 0.1667, 0.3646], ["N", 0.8333, 0.5, 0.3646], ["N", 0.0, 0.8333, 0.3646], ["N", 1.0, 0.3333, 0.3646], ["H", 0.3333, 1.0, 0.3428], ["H", 0.1667, 0.1667, 0.3428], ["H", 0.3333, 0.5, 0.3428], ["H", 0.5, 0.8333, 0.3428], ["H", 0.6667, 0.6667, 0.3428], ["H", 0.6667, 0.1667, 0.3428], ["H", 0.8333, 0.5, 0.3428], ["H", 0.0, 0.8333, 0.3428], ["H", 1.0, 0.3333, 0.3428], ["Ga", 0.0039, 0.5046, 0.9988], ["Ga", 0.1711, 0.8392, 0.0], ["Ga", 0.0011, 0.0024, 0.0033], ["Ga", 0.1673, 0.3365, 0.9998], ["Ga", 0.3401, 0.6715, 0.0015], ["Ga", 0.3273, 0.1686, 0.0007], ["Ga", 0.4994, 0.4976, 0.9991], ["Ga", 0.6719, 0.8332, 0.0014], ["Ga", 0.5051, 0.0085, 0.9986], ["Ga", 0.6661, 0.3397, 0.9992], ["Ga", 0.8378, 0.6695, 0.9984], ["Ga", 0.8292, 0.162, 0.0004], ["N", 0.1714, 0.6712, 0.0138], ["N", 0.337, 0.0051, 0.0133], ["N", 0.1646, 0.1706, 0.0154], ["N", 0.3355, 0.5027, 0.0134], ["N", 0.5062, 0.8408, 0.013], ["N", 0.4964, 0.3324, 0.0137], ["N", 0.6678, 0.6624, 0.0135], ["N", 0.8341, 0.9995, 0.0156], ["N", 0.6683, 0.1738, 0.0133], ["N", 0.8374, 0.5033, 0.0129], ["N", 0.0039, 0.836, 0.0138], ["N", 0.9973, 0.3334, 0.0123], ["Ga", 0.1669, 0.6671, 0.0555], ["Ga", 0.3341, 0.0007, 0.0552], ["Ga", 0.1669, 0.1676, 0.0564], ["Ga", 0.3339, 0.4999, 0.0554], ["Ga", 0.5012, 0.8351, 0.0554], ["Ga", 0.4997, 0.3333, 0.0554], ["Ga", 0.667, 0.6653, 0.0553], ["Ga", 0.8333, 0.0001, 0.0565], ["Ga", 0.6668, 0.1679, 0.0551], ["Ga", 0.8341, 0.5004, 0.0549], ["Ga", 0.0004, 0.8329, 0.0557], ["Ga", 0.9996, 0.3334, 0.0548], ["N", 0.0, 0.5, 0.0693], ["N", 0.1667, 0.8333, 0.0693], ["N", 0.0, 0.0, 0.0693], ["N", 0.1667, 0.3333, 0.0693], ["N", 0.3333, 0.6667, 0.0693], ["N", 0.3333, 0.1667, 0.0693], ["N", 0.5, 0.5, 0.0693], ["N", 0.6667, 0.8333, 0.0693], ["N", 0.5, 0.0, 0.0693], ["N", 0.6667, 0.3333, 0.0693], ["N", 0.8333, 0.6667, 0.0693], ["N", 0.8333, 0.1667, 0.0693], ["Ga", 0.0, 0.5, 0.1112], ["Ga", 0.1667, 0.8333, 0.1112], ["Ga", 0.0, 0.0, 0.1112], ["Ga", 0.1667, 0.3333, 0.1112], ["Ga", 0.3333, 0.6667, 0.1112], ["Ga", 0.3333, 0.1667, 0.1112], ["Ga", 0.5, 0.5, 0.1112], ["Ga", 0.6667, 0.8333, 0.1112], ["Ga", 0.5, 0.0, 0.1112], ["Ga", 0.6667, 0.3333, 0.1112], ["Ga", 0.8333, 0.6667, 0.1112], ["Ga", 0.8333, 0.1667, 0.1112], ["N", 0.1667, 0.6667, 0.1249], ["N", 0.3333, 1.0, 0.1249], ["N", 0.1667, 0.1667, 0.1249], ["N", 0.3333, 0.5, 0.1249], ["N", 0.5, 0.8333, 0.1249], ["N", 0.5, 0.3333, 0.1249], ["N", 0.6667, 0.6667, 0.1249], ["N", 0.8333, 1.0, 0.1249], ["N", 0.6667, 0.1667, 0.1249], ["N", 0.8333, 0.5, 0.1249], ["N", 0.0, 0.8333, 0.1249], ["N", 1.0, 0.3333, 0.1249], ["Ga", 0.1667, 0.6667, 0.1668], ["Ga", 0.3333, 1.0, 0.1668], ["Ga", 0.1667, 0.1667, 0.1668], ["Ga", 0.3333, 0.5, 0.1668], ["Ga", 0.5, 0.8333, 0.1668], ["Ga", 0.5, 0.3333, 0.1668], ["Ga", 0.6667, 0.6667, 0.1668], ["Ga", 0.8333, 1.0, 0.1668], ["Ga", 0.6667, 0.1667, 0.1668], ["Ga", 0.8333, 0.5, 0.1668], ["Ga", 0.0, 0.8333, 0.1668], ["Ga", 1.0, 0.3333, 0.1668], ["N", 0.0, 0.5, 0.1805], ["N", 0.1667, 0.8333, 0.1805], ["N", 0.0, 0.0, 0.1805], ["N", 0.1667, 0.3333, 0.1805], ["N", 0.3333, 0.6667, 0.1805], ["N", 0.3333, 0.1667, 0.1805], ["N", 0.5, 0.5, 0.1805], ["N", 0.6667, 0.8333, 0.1805], ["N", 0.5, 0.0, 0.1805], ["N", 0.6667, 0.3333, 0.1805], ["N", 0.8333, 0.6667, 0.1805], ["N", 0.8333, 0.1667, 0.1805], ["Ga", 0.0, 0.5, 0.2224], ["Ga", 0.1667, 0.8333, 0.2224], ["Ga", 0.0, 0.0, 0.2224], ["Ga", 0.1667, 0.3333, 0.2224], ["Ga", 0.3333, 0.6667, 0.2224], ["Ga", 0.3333, 0.1667, 0.2224], ["Ga", 0.5, 0.5, 0.2224], ["Ga", 0.6667, 0.8333, 0.2224], ["Ga", 0.5, 0.0, 0.2224], ["Ga", 0.6667, 0.3333, 0.2224], ["Ga", 0.8333, 0.6667, 0.2224], ["Ga", 0.8333, 0.1667, 0.2224], ["N", 0.1667, 0.6667, 0.2361], ["N", 0.3333, 1.0, 0.2361], ["N", 0.1667, 0.1667, 0.2361], ["N", 0.3333, 0.5, 0.2361], ["N", 0.5, 0.8333, 0.2361], ["N", 0.5, 0.3333, 0.2361], ["N", 0.6667, 0.6667, 0.2361], ["N", 0.8333, 1.0, 0.2361], ["N", 0.6667, 0.1667, 0.2361], ["N", 0.8333, 0.5, 0.2361], ["N", 0.0, 0.8333, 0.2361], ["N", 1.0, 0.3333, 0.2361], ["H", 0.3333, 1.0, 0.258], ["H", 0.1667, 0.1667, 0.258], ["H", 0.3333, 0.5, 0.258], ["H", 0.5, 0.8333, 0.258], ["H", 0.6667, 0.6667, 0.258], ["H", 0.6667, 0.1667, 0.258], ["H", 0.8333, 0.5, 0.258], ["H", 0.0, 0.8333, 0.258], ["H", 1.0, 0.3333, 0.258], ["O", 0.476, 0.9585, 0.6389], ["Sm", 0.2628, 0.2637, 0.6634], ["O", 0.9873, 0.9795, 0.8639], ["O", 0.2061, 0.8426, 0.9602], ["O", 0.7145, 0.3871, 0.7686], ["O", 0.7308, 0.8449, 0.7926], ["O", 0.2209, 0.7075, 0.9119], ["O", 0.9646, 0.4542, 0.6428], ["O", 0.4315, 0.3047, 0.7559], ["O", 0.5665, 0.2187, 0.7174], ["O", 0.891, 0.9184, 0.7383], ["O", 0.4466, 0.0427, 0.8373], ["O", 0.2342, 0.5, 0.7193], ["Ge", 0.5673, 0.4132, 0.9368], ["O", 0.565, 0.9252, 0.7839], ["Sm", 0.3732, 0.8624, 0.87], ["O", 0.1476, 0.6665, 0.8576], ["Sm", 0.6204, 0.5655, 0.6702], ["Ge", 0.0664, 0.6072, 0.8902], ["O", 0.1304, 0.9905, 0.7705], ["O", 0.4885, 0.4905, 0.959], ["O", 0.9873, 0.4882, 0.7919], ["O", 0.2585, 0.9858, 0.8826], ["O", 0.8458, 0.1575, 0.6404], ["Ge", 0.9779, 0.2953, 0.6594], ["Ge", 0.4705, 0.5937, 0.8684], ["Ge", 0.8083, 0.4158, 0.6651], ["O", 0.3327, 0.5328, 0.8429], ["O", 0.3435, 0.9295, 0.6867], ["O", 0.9692, 0.1568, 0.9246], ["O", 0.8063, 0.6693, 0.6392], ["Ge", 0.9116, 0.2646, 0.9084], ["Ge", 0.7528, 0.0167, 0.7954], ["O", 0.7846, 0.1876, 0.7831], ["O", 0.2778, 0.1197, 0.707], ["Ge", 0.2254, 0.9402, 0.7103], ["O", 0.9674, 0.3032, 0.8278], ["O", 0.5354, 0.5772, 0.7975], ["Sm", 0.4969, 0.2378, 0.8605], ["O", 0.4449, 0.4451, 0.6396], ["Ge", 0.1952, 0.6844, 0.9492], ["O", 0.2684, 0.2047, 0.8524], ["Ge", 0.9803, 0.3102, 0.7885], ["O", 0.1693, 0.3298, 0.9606], ["Ge", 0.4411, 0.2654, 0.7196], ["O", 0.44, 0.3854, 0.6956], ["O", 0.5056, 0.0377, 0.9589], ["Sm", 0.3201, 0.36, 0.8175], ["Ge", 0.432, 0.9493, 0.8053], ["O", 0.35, 0.6859, 0.9607], ["Ge", 0.8253, 0.9706, 0.9441], ["O", 0.1816, 0.1233, 0.9126], ["Ge", 0.5324, 0.2664, 0.7798], ["O", 0.7338, 0.0341, 0.833], ["O", 0.7115, 0.2917, 0.8513], ["Ge", 0.13, 0.8324, 0.77], ["O", 0.4734, 0.0877, 0.7778], ["O", 0.524, 0.463, 0.8517], ["O", 0.8518, 0.8557, 0.9165], ["O", 0.7705, 0.0825, 0.9642], ["Ge", 0.8083, 0.2143, 0.8452], ["O", 0.4866, 0.2761, 0.9123], ["O", 0.1619, 0.8435, 0.6392], ["O", 0.3266, 0.6726, 0.6388], ["Sm", 0.3624, 0.7104, 0.729], ["Ge", 0.6461, 0.5848, 0.826], ["O", 0.6283, 0.802, 0.639], ["Ge", 0.8524, 0.6986, 0.926], ["O", 0.7447, 0.78, 0.6919], ["O", 0.2783, 0.1528, 0.9623], ["O", 0.6882, 0.9524, 0.9188], ["O", 0.5036, 0.0272, 0.9038], ["O", 0.065, 0.2575, 0.6893], ["Ge", 0.1066, 0.3316, 0.7249], ["O", 0.9514, 0.6641, 0.901], ["O", 0.0227, 0.4334, 0.8967], ["Sm", 0.513, 0.6785, 0.9307], ["O", 0.2359, 0.8268, 0.7971], ["Ge", 0.4814, 0.7977, 0.6541], ["O", 0.3495, 0.1344, 0.641], ["O", 0.1399, 0.3423, 0.6394], ["O", 0.9581, 0.692, 0.7675], ["O", 0.8586, 0.313, 0.6867], ["Sm", 0.745, 0.2135, 0.7319], ["Ge", 0.3271, 0.9698, 0.6512], ["Sm", 0.2159, 0.6062, 0.8149], ["O", 0.7962, 0.5798, 0.8167], ["O", 0.0461, 0.0371, 0.6422], ["O", 0.9929, 0.0188, 0.9629], ["O", 0.7788, 0.5202, 0.6875], ["Ge", 0.7274, 0.8663, 0.7215], ["O", 0.7168, 0.0167, 0.7216], ["Ge", 0.0187, 0.0506, 0.7584], ["O", 0.8962, 0.6952, 0.961], ["Sm", 0.9408, 0.8457, 0.6659], ["O", 0.5101, 0.7633, 0.8838], ["O", 0.6966, 0.8123, 0.9629], ["Sm", 0.7755, 0.9206, 0.8734], ["Sm", 0.3385, 0.0512, 0.9282], ["O", 0.9727, 0.3237, 0.7467], ["O", 0.4952, 0.3103, 0.8124], ["O", 0.7616, 0.2489, 0.9239], ["Ge", 0.8575, 0.5319, 0.7862], ["O", 0.4832, 0.7738, 0.6901], ["O", 0.056, 0.8455, 0.7013], ["Ge", 0.5506, 0.7387, 0.7812], ["O", 0.4078, 0.8019, 0.8273], ["O", 0.1386, 0.207, 0.7414], ["Ge", 0.1566, 0.0662, 0.8749], ["O", 0.9516, 0.1052, 0.7873], ["O", 0.661, 0.7152, 0.8502], ["Ge", 0.6333, 0.0736, 0.9318], ["O", 0.2425, 0.8474, 0.74], ["O", 0.6598, 0.3713, 0.9611], ["O", 0.1661, 0.3915, 0.7925], ["O", 0.4181, 0.5098, 0.9014], ["O", 0.6763, 0.5759, 0.9183], ["O", 0.0476, 0.5333, 0.96], ["O", 0.5802, 0.74, 0.7424], ["Ge", 0.1357, 0.1753, 0.9446], ["O", 0.667, 0.3413, 0.6414], ["O", 0.851, 0.1592, 0.8775], ["O", 0.3681, 0.6665, 0.7756]]}, "structure_after_r2scan": {"lattice_angstrom": [[9.567, 5.524, 0.0], [-9.567, 5.524, 0.0], [0.0, 0.0, 46.705]], "sites_fractional": [["Ga", 0.9922, 0.4942, 0.6014], ["Ga", 0.1589, 0.8271, 0.5997], ["Ga", 0.0059, 0.0071, 0.6037], ["Ga", 0.1604, 0.3362, 0.5996], ["Ga", 0.3263, 0.6619, 0.5985], ["Ga", 0.3361, 0.1615, 0.6003], ["Ga", 0.4884, 0.4904, 0.6012], ["Ga", 0.6629, 0.8252, 0.5988], ["Ga", 0.5011, 0.9941, 0.598], ["Ga", 0.6655, 0.3327, 0.6022], ["Ga", 0.8234, 0.6633, 0.5996], ["Ga", 0.8324, 0.1623, 0.6019], ["N", 0.1572, 0.6605, 0.5869], ["N", 0.3313, 0.9933, 0.5868], ["N", 0.1717, 0.1708, 0.5879], ["N", 0.3277, 0.4974, 0.5858], ["N", 0.4973, 0.8289, 0.5853], ["N", 0.4991, 0.3281, 0.5871], ["N", 0.6551, 0.6565, 0.5857], ["N", 0.8334, 0.9958, 0.5881], ["N", 0.6658, 0.1645, 0.588], ["N", 0.8302, 0.4984, 0.5872], ["N", 0.996, 0.8343, 0.5877], ["N", 0.9927, 0.3307, 0.5862], ["Ga", 0.1647, 0.6654, 0.5451], ["Ga", 0.333, 0.9993, 0.5448], ["Ga", 0.1673, 0.1672, 0.5457], ["Ga", 0.3332, 0.4995, 0.5448], ["Ga", 0.4999, 0.8326, 0.5442], ["Ga", 0.5005, 0.3332, 0.5455], ["Ga", 0.6648, 0.6648, 0.5448], ["Ga", 0.8342, 0.9999, 0.5459], ["Ga", 0.6676, 0.1675, 0.5456], ["Ga", 0.8332, 0.4997, 0.5455], ["Ga", 0.999, 0.834, 0.5457], ["Ga", 0.999, 0.3333, 0.545], ["N", 0.0, 0.5, 0.5314], ["N", 0.1667, 0.8333, 0.5314], ["N", 0.0, 0.0, 0.5314], ["N", 0.1667, 0.3333, 0.5314], ["N", 0.3333, 0.6667, 0.5314], ["N", 0.3333, 0.1667, 0.5314], ["N", 0.5, 0.5, 0.5314], ["N", 0.6667, 0.8333, 0.5314], ["N", 0.5, 0.0, 0.5314], ["N", 0.6667, 0.3333, 0.5314], ["N", 0.8333, 0.6667, 0.5314], ["N", 0.8333, 0.1667, 0.5314], ["Ga", 0.0, 0.5, 0.4895], ["Ga", 0.1667, 0.8333, 0.4895], ["Ga", 0.0, 0.0, 0.4895], ["Ga", 0.1667, 0.3333, 0.4895], ["Ga", 0.3333, 0.6667, 0.4895], ["Ga", 0.3333, 0.1667, 0.4895], ["Ga", 0.5, 0.5, 0.4895], ["Ga", 0.6667, 0.8333, 0.4895], ["Ga", 0.5, 0.0, 0.4895], ["Ga", 0.6667, 0.3333, 0.4895], ["Ga", 0.8333, 0.6667, 0.4895], ["Ga", 0.8333, 0.1667, 0.4895], ["N", 0.1667, 0.6667, 0.4758], ["N", 0.3333, 1.0, 0.4758], ["N", 0.1667, 0.1667, 0.4758], ["N", 0.3333, 0.5, 0.4758], ["N", 0.5, 0.8333, 0.4758], ["N", 0.5, 0.3333, 0.4758], ["N", 0.6667, 0.6667, 0.4758], ["N", 0.8333, 1.0, 0.4758], ["N", 0.6667, 0.1667, 0.4758], ["N", 0.8333, 0.5, 0.4758], ["N", 0.0, 0.8333, 0.4758], ["N", 1.0, 0.3333, 0.4758], ["Ga", 0.1667, 0.6667, 0.4339], ["Ga", 0.3333, 1.0, 0.4339], ["Ga", 0.1667, 0.1667, 0.4339], ["Ga", 0.3333, 0.5, 0.4339], ["Ga", 0.5, 0.8333, 0.4339], ["Ga", 0.5, 0.3333, 0.4339], ["Ga", 0.6667, 0.6667, 0.4339], ["Ga", 0.8333, 1.0, 0.4339], ["Ga", 0.6667, 0.1667, 0.4339], ["Ga", 0.8333, 0.5, 0.4339], ["Ga", 0.0, 0.8333, 0.4339], ["Ga", 1.0, 0.3333, 0.4339], ["N", 0.0, 0.5, 0.4202], ["N", 0.1667, 0.8333, 0.4202], ["N", 0.0, 0.0, 0.4202], ["N", 0.1667, 0.3333, 0.4202], ["N", 0.3333, 0.6667, 0.4202], ["N", 0.3333, 0.1667, 0.4202], ["N", 0.5, 0.5, 0.4202], ["N", 0.6667, 0.8333, 0.4202], ["N", 0.5, 0.0, 0.4202], ["N", 0.6667, 0.3333, 0.4202], ["N", 0.8333, 0.6667, 0.4202], ["N", 0.8333, 0.1667, 0.4202], ["Ga", 0.0, 0.5, 0.3783], ["Ga", 0.1667, 0.8333, 0.3783], ["Ga", 0.0, 0.0, 0.3783], ["Ga", 0.1667, 0.3333, 0.3783], ["Ga", 0.3333, 0.6667, 0.3783], ["Ga", 0.3333, 0.1667, 0.3783], ["Ga", 0.5, 0.5, 0.3783], ["Ga", 0.6667, 0.8333, 0.3783], ["Ga", 0.5, 0.0, 0.3783], ["Ga", 0.6667, 0.3333, 0.3783], ["Ga", 0.8333, 0.6667, 0.3783], ["Ga", 0.8333, 0.1667, 0.3783], ["N", 0.1667, 0.6667, 0.3646], ["N", 0.3333, 1.0, 0.3646], ["N", 0.1667, 0.1667, 0.3646], ["N", 0.3333, 0.5, 0.3646], ["N", 0.5, 0.8333, 0.3646], ["N", 0.5, 0.3333, 0.3646], ["N", 0.6667, 0.6667, 0.3646], ["N", 0.8333, 1.0, 0.3646], ["N", 0.6667, 0.1667, 0.3646], ["N", 0.8333, 0.5, 0.3646], ["N", 0.0, 0.8333, 0.3646], ["N", 1.0, 0.3333, 0.3646], ["H", 0.3333, 1.0, 0.3428], ["H", 0.1667, 0.1667, 0.3428], ["H", 0.3333, 0.5, 0.3428], ["H", 0.5, 0.8333, 0.3428], ["H", 0.6667, 0.6667, 0.3428], ["H", 0.6667, 0.1667, 0.3428], ["H", 0.8333, 0.5, 0.3428], ["H", 0.0, 0.8333, 0.3428], ["H", 1.0, 0.3333, 0.3428], ["Ga", 0.0046, 0.5053, 0.999], ["Ga", 0.1719, 0.8397, 0.0008], ["Ga", 0.003, 0.0042, 0.0031], ["Ga", 0.1684, 0.3375, 0.9999], ["Ga", 0.3409, 0.6721, 0.0018], ["Ga", 0.329, 0.1701, 0.001], ["Ga", 0.5006, 0.4983, 0.9997], ["Ga", 0.6739, 0.8342, 0.0016], ["Ga", 0.5067, 0.0091, 0.9989], ["Ga", 0.6682, 0.3407, 0.9998], ["Ga", 0.8389, 0.6704, 0.9987], ["Ga", 0.8307, 0.1631, 0.0004], ["N", 0.1723, 0.6717, 0.0141], ["N", 0.3387, 0.0063, 0.0135], ["N", 0.1661, 0.1719, 0.0155], ["N", 0.3366, 0.5035, 0.0137], ["N", 0.5078, 0.8414, 0.0131], ["N", 0.4983, 0.3333, 0.0141], ["N", 0.6692, 0.6634, 0.0137], ["N", 0.8359, 0.0011, 0.0156], ["N", 0.6702, 0.1743, 0.0135], ["N", 0.839, 0.5048, 0.0133], ["N", 0.0046, 0.8373, 0.0139], ["N", 0.9986, 0.3345, 0.0125], ["Ga", 0.1669, 0.667, 0.0557], ["Ga", 0.3345, 0.0011, 0.0553], ["Ga", 0.1669, 0.1677, 0.0564], ["Ga", 0.3339, 0.5, 0.0555], ["Ga", 0.5014, 0.8352, 0.0554], ["Ga", 0.4998, 0.3333, 0.0556], ["Ga", 0.6672, 0.6655, 0.0554], ["Ga", 0.8336, 0.0004, 0.0565], ["Ga", 0.6671, 0.168, 0.0552], ["Ga", 0.8344, 0.5008, 0.055], ["Ga", 0.0003, 0.8332, 0.0557], ["Ga", 0.9996, 0.3335, 0.0549], ["N", 0.0, 0.5, 0.0693], ["N", 0.1667, 0.8333, 0.0693], ["N", 0.0, 0.0, 0.0693], ["N", 0.1667, 0.3333, 0.0693], ["N", 0.3333, 0.6667, 0.0693], ["N", 0.3333, 0.1667, 0.0693], ["N", 0.5, 0.5, 0.0693], ["N", 0.6667, 0.8333, 0.0693], ["N", 0.5, 0.0, 0.0693], ["N", 0.6667, 0.3333, 0.0693], ["N", 0.8333, 0.6667, 0.0693], ["N", 0.8333, 0.1667, 0.0693], ["Ga", 0.0, 0.5, 0.1112], ["Ga", 0.1667, 0.8333, 0.1112], ["Ga", 0.0, 0.0, 0.1112], ["Ga", 0.1667, 0.3333, 0.1112], ["Ga", 0.3333, 0.6667, 0.1112], ["Ga", 0.3333, 0.1667, 0.1112], ["Ga", 0.5, 0.5, 0.1112], ["Ga", 0.6667, 0.8333, 0.1112], ["Ga", 0.5, 0.0, 0.1112], ["Ga", 0.6667, 0.3333, 0.1112], ["Ga", 0.8333, 0.6667, 0.1112], ["Ga", 0.8333, 0.1667, 0.1112], ["N", 0.1667, 0.6667, 0.1249], ["N", 0.3333, 1.0, 0.1249], ["N", 0.1667, 0.1667, 0.1249], ["N", 0.3333, 0.5, 0.1249], ["N", 0.5, 0.8333, 0.1249], ["N", 0.5, 0.3333, 0.1249], ["N", 0.6667, 0.6667, 0.1249], ["N", 0.8333, 1.0, 0.1249], ["N", 0.6667, 0.1667, 0.1249], ["N", 0.8333, 0.5, 0.1249], ["N", 0.0, 0.8333, 0.1249], ["N", 1.0, 0.3333, 0.1249], ["Ga", 0.1667, 0.6667, 0.1668], ["Ga", 0.3333, 1.0, 0.1668], ["Ga", 0.1667, 0.1667, 0.1668], ["Ga", 0.3333, 0.5, 0.1668], ["Ga", 0.5, 0.8333, 0.1668], ["Ga", 0.5, 0.3333, 0.1668], ["Ga", 0.6667, 0.6667, 0.1668], ["Ga", 0.8333, 1.0, 0.1668], ["Ga", 0.6667, 0.1667, 0.1668], ["Ga", 0.8333, 0.5, 0.1668], ["Ga", 0.0, 0.8333, 0.1668], ["Ga", 1.0, 0.3333, 0.1668], ["N", 0.0, 0.5, 0.1805], ["N", 0.1667, 0.8333, 0.1805], ["N", 0.0, 0.0, 0.1805], ["N", 0.1667, 0.3333, 0.1805], ["N", 0.3333, 0.6667, 0.1805], ["N", 0.3333, 0.1667, 0.1805], ["N", 0.5, 0.5, 0.1805], ["N", 0.6667, 0.8333, 0.1805], ["N", 0.5, 0.0, 0.1805], ["N", 0.6667, 0.3333, 0.1805], ["N", 0.8333, 0.6667, 0.1805], ["N", 0.8333, 0.1667, 0.1805], ["Ga", 0.0, 0.5, 0.2224], ["Ga", 0.1667, 0.8333, 0.2224], ["Ga", 0.0, 0.0, 0.2224], ["Ga", 0.1667, 0.3333, 0.2224], ["Ga", 0.3333, 0.6667, 0.2224], ["Ga", 0.3333, 0.1667, 0.2224], ["Ga", 0.5, 0.5, 0.2224], ["Ga", 0.6667, 0.8333, 0.2224], ["Ga", 0.5, 0.0, 0.2224], ["Ga", 0.6667, 0.3333, 0.2224], ["Ga", 0.8333, 0.6667, 0.2224], ["Ga", 0.8333, 0.1667, 0.2224], ["N", 0.1667, 0.6667, 0.2361], ["N", 0.3333, 1.0, 0.2361], ["N", 0.1667, 0.1667, 0.2361], ["N", 0.3333, 0.5, 0.2361], ["N", 0.5, 0.8333, 0.2361], ["N", 0.5, 0.3333, 0.2361], ["N", 0.6667, 0.6667, 0.2361], ["N", 0.8333, 1.0, 0.2361], ["N", 0.6667, 0.1667, 0.2361], ["N", 0.8333, 0.5, 0.2361], ["N", 0.0, 0.8333, 0.2361], ["N", 1.0, 0.3333, 0.2361], ["H", 0.3333, 1.0, 0.258], ["H", 0.1667, 0.1667, 0.258], ["H", 0.3333, 0.5, 0.258], ["H", 0.5, 0.8333, 0.258], ["H", 0.6667, 0.6667, 0.258], ["H", 0.6667, 0.1667, 0.258], ["H", 0.8333, 0.5, 0.258], ["H", 0.0, 0.8333, 0.258], ["H", 1.0, 0.3333, 0.258], ["O", 0.479, 0.955, 0.6396], ["Sm", 0.2583, 0.2649, 0.6634], ["O", 0.0174, 0.003, 0.8621], ["O", 0.2066, 0.8433, 0.9614], ["O", 0.7223, 0.402, 0.7661], ["O", 0.753, 0.8695, 0.7873], ["O", 0.2257, 0.7211, 0.9127], ["O", 0.9646, 0.464, 0.6424], ["O", 0.4338, 0.3168, 0.7586], ["O", 0.5678, 0.2437, 0.7172], ["O", 0.8993, 0.0056, 0.7319], ["O", 0.4707, 0.0591, 0.8361], ["O", 0.23, 0.5339, 0.7197], ["Ge", 0.5726, 0.4149, 0.9381], ["O", 0.5788, 0.9397, 0.7839], ["Sm", 0.3854, 0.8716, 0.869], ["O", 0.1535, 0.6753, 0.858], ["Sm", 0.6095, 0.5884, 0.6715], ["Ge", 0.0731, 0.6148, 0.8905], ["O", 0.1326, 0.0092, 0.7671], ["O", 0.4923, 0.4907, 0.9598], ["O", 0.9939, 0.5031, 0.7875], ["O", 0.2858, 0.0149, 0.8803], ["O", 0.8481, 0.164, 0.6407], ["Ge", 0.9774, 0.3083, 0.6591], ["Ge", 0.4383, 0.5651, 0.8698], ["Ge", 0.8068, 0.4291, 0.6647], ["O", 0.318, 0.522, 0.8419], ["O", 0.343, 0.9288, 0.6879], ["O", 0.9759, 0.1593, 0.9242], ["O", 0.7971, 0.6663, 0.6376], ["Ge", 0.9255, 0.2749, 0.9086], ["Ge", 0.769, 0.0341, 0.7946], ["O", 0.7931, 0.2001, 0.782], ["O", 0.2838, 0.1312, 0.7073], ["Ge", 0.2316, 0.954, 0.7118], ["O", 0.9859, 0.3312, 0.8252], ["O", 0.5529, 0.6017, 0.7985], ["Sm", 0.5171, 0.2551, 0.8614], ["O", 0.4417, 0.4468, 0.6389], ["Ge", 0.1957, 0.686, 0.9499], ["O", 0.2922, 0.2356, 0.8518], ["Ge", 0.9881, 0.3264, 0.7856], ["O", 0.1702, 0.3338, 0.9608], ["Ge", 0.4381, 0.2835, 0.7215], ["O", 0.4314, 0.4012, 0.6979], ["O", 0.5136, 0.0383, 0.9594], ["Sm", 0.3299, 0.3695, 0.8114], ["Ge", 0.4458, 0.9639, 0.8042], ["O", 0.3498, 0.6865, 0.9612], ["Ge", 0.8316, 0.9723, 0.944], ["O", 0.1937, 0.1358, 0.9123], ["Ge", 0.5484, 0.2834, 0.7801], ["O", 0.756, 0.0562, 0.832], ["O", 0.7376, 0.3127, 0.8527], ["Ge", 0.1369, 0.8536, 0.7704], ["O", 0.4892, 0.105, 0.7767], ["O", 0.5478, 0.5026, 0.853], ["O", 0.8626, 0.8592, 0.917], ["O", 0.7786, 0.0879, 0.9636], ["Ge", 0.8326, 0.2363, 0.8443], ["O", 0.4954, 0.2826, 0.9131], ["O", 0.167, 0.8423, 0.6399], ["O", 0.3185, 0.6714, 0.6373], ["Sm", 0.387, 0.7493, 0.7272], ["Ge", 0.6719, 0.6169, 0.8263], ["O", 0.6241, 0.7934, 0.6374], ["Ge", 0.8545, 0.699, 0.9263], ["O", 0.7652, 0.8074, 0.6914], ["O", 0.283, 0.1598, 0.9626], ["O", 0.6941, 0.9536, 0.9188], ["O", 0.5184, 0.0341, 0.9042], ["O", 0.0703, 0.2817, 0.6891], ["Ge", 0.1184, 0.3609, 0.7241], ["O", 0.9511, 0.6622, 0.9012], ["O", 0.0413, 0.4471, 0.8993], ["Sm", 0.5154, 0.6798, 0.9301], ["O", 0.2439, 0.8525, 0.7978], ["Ge", 0.4768, 0.7875, 0.6524], ["O", 0.3541, 0.1326, 0.6411], ["O", 0.1363, 0.3478, 0.6385], ["O", 0.9644, 0.7148, 0.768], ["O", 0.8542, 0.3226, 0.6859], ["Sm", 0.7357, 0.2088, 0.7301], ["Ge", 0.3324, 0.9699, 0.6519], ["Sm", 0.2165, 0.6151, 0.8128], ["O", 0.7965, 0.5717, 0.8157], ["O", 0.0517, 0.0378, 0.642], ["O", 0.9991, 0.0236, 0.9628], ["O", 0.7897, 0.5459, 0.6858], ["Ge", 0.7286, 0.8837, 0.7198], ["O", 0.6471, 0.9844, 0.7182], ["Ge", 0.0346, 0.0865, 0.756], ["O", 0.896, 0.6921, 0.9613], ["Sm", 0.9523, 0.8357, 0.6655], ["O", 0.5178, 0.7453, 0.8807], ["O", 0.7046, 0.8162, 0.9633], ["Sm", 0.8015, 0.936, 0.8725], ["Sm", 0.3416, 0.0487, 0.9285], ["O", 0.9715, 0.3267, 0.7447], ["O", 0.5172, 0.329, 0.8131], ["O", 0.7723, 0.2541, 0.9234], ["Ge", 0.864, 0.5466, 0.7841], ["O", 0.4844, 0.7324, 0.6862], ["O", 0.0592, 0.8572, 0.7058], ["Ge", 0.5674, 0.7545, 0.7795], ["O", 0.4162, 0.8119, 0.8255], ["O", 0.1639, 0.2427, 0.74], ["Ge", 0.1827, 0.0955, 0.874], ["O", 0.9723, 0.1307, 0.7871], ["O", 0.7512, 0.7712, 0.8433], ["Ge", 0.645, 0.0789, 0.9324], ["O", 0.2567, 0.8714, 0.742], ["O", 0.6651, 0.3707, 0.9617], ["O", 0.1744, 0.4105, 0.7874], ["O", 0.3886, 0.4905, 0.9031], ["O", 0.6766, 0.5781, 0.9189], ["O", 0.048, 0.5345, 0.9602], ["O", 0.5995, 0.7427, 0.7412], ["Ge", 0.1415, 0.1817, 0.9443], ["O", 0.667, 0.3399, 0.6414], ["O", 0.8804, 0.183, 0.8761], ["O", 0.3852, 0.684, 0.7738]]}, "definitions": "The barrier for holes is the channel's valence edge less the insulator's, and that for electrons is the insulator's conduction edge less the channel's. By our own rule, the glass's valence edge passes over one filled level for every 20 anions, which in oxides usually puts it 0.2 to 0.7 eV under the highest, and with nitrogen can put it further. Its conduction edge passes over up to as many empty levels that are spread over fewer than ten atoms.", "run_times": ["r²SCAN and HSE06 on the channel's crystal in our DFT code (4 atoms): 11 s on 16 vCPUs (Intel Xeon).", "melt, quench and vibrations of the glass with PET-MAD, 6 runs (114 atoms): 2,715 to 2,934 s each on 4 vCPUs (AMD EPYC).", "r²SCAN relaxation of the glass in our DFT code, 6 runs (114 atoms): 329 to 1,053 s each on 16 vCPUs (Intel Xeon).", "levels of the glass in our DFT code, once with HSE06 and twice with dielectric-dependent PBE0, 6 runs (114 atoms): 584 to 788 s each on 16 vCPUs (Intel Xeon).", "melt and quench of the insulator on the channel with PET-MAD, 10 runs (291 atoms): 1,338 to 1,993 s each on 16 vCPUs (AMD EPYC).", "r²SCAN relaxation of the stack in our DFT code, 10 runs (381 atoms): 588 to 1,429 s each on 16 vCPUs (Intel Xeon)."]}